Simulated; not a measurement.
{"formula": "Li2TlCrF8", "space_group": "Cmmm", "property": "magnetic ordering temperature, exchange couplings and magnons", "method": {"name": "r²SCAN+U (U = 1 eV on Cr) fit to collinear orders' energies, with a classical Monte Carlo", "program": "The DFT code and UppASD 6.0.2", "known_error": "On oxides and fluorides with a U it was mostly too low, and came within a quarter of the measured ordering temperature for 7 of 9 in our first test but only 1 of 11 in a second, where it gave 0.1 to 2 times the measured one, and it was far too high for a ferromagnetic iodide."}, "notes": ["These values belong to the calculated collinear order, which may well not be the real one, and another order would have others.", "The couplings are from the energies of collinear orders, with the relaxed crystal held. 10 runs were made, in cells of up to 24 atoms. The k-meshes have 32 to 36 points.", "The model leaves out anisotropy, which can hold a collinear order against a small gain.", "The Curie–Weiss temperature is much rougher than an ordering temperature, and can have the wrong sign where couplings compete.", "A coupling's neighbours are the number of such pairs that an atom of its first site has, on average.", "With the same couplings, quantum spins S would have mean-field and Curie–Weiss temperatures (S + 1)/S times as large as these classical ones.", "With a U the couplings and magnons may still be too strong. Classical spins order too low, which can hide that in the temperature.", "The values leave out spin–orbit coupling.", "The remaining notes are on the crystal's structure and ground state.", "In our tests on five chlorides and bromides, the gap in r²SCAN with a U was up to 1.5 eV too narrow. We have tested no fluoride, whose gap may be several eV too narrow.", "r²SCAN+U can choose the wrong magnetic order, or give one to a crystal that really has none."], "caution": "Some of these results are doubtful; see the notes after them.", "structure": {"cell": {"a": 6.549, "b": 6.542, "c": 6.555}, "sites": [["Li", "4k", 0, 0, 0.2809], ["Tl", "2b", 0.5, 0, 0], ["Cr", "2c", 0.5, 0, 0.5], ["F", "4g", 0.1858, 0, 0], ["F", "4h", 0.2111, 0, 0.5], ["F", "8n", 0, 0.3018, 0.2814]], "relaxed_in": "r²SCAN+U (U = 1 eV on Cr)", "starting_structure": "a calculated one from the Alexandria database"}, "values": {"curie_temperature_K": null, "mean_field_temperature_K": null, "curie_weiss_temperature_K": -0.82, "model_keeps_the_order": false, "magnon_bandwidth_meV": null, "mean_spins_with_what_they_induce_μB": {"Cr": 3.0}, "chief_couplings": [{"pair": "Cr–Cr", "distance_Å": 4.63, "neighbours": 4, "J_meV": 0.03}, {"pair": "Cr–Cr", "distance_Å": 6.55, "neighbours": 2, "J_meV": -0.09}, {"pair": "Cr–Cr", "distance_Å": 6.55, "neighbours": 2, "J_meV": -0.06}, {"pair": "Cr–Cr", "distance_Å": 8.02, "neighbours": 8, "J_meV": 0.0}, {"pair": "Cr–Cr", "distance_Å": 9.26, "neighbours": 4, "J_meV": -0.01}]}, "ground_state": {"method": "r²SCAN+U", "program": "dft", "energy_above_hull_meV_per_atom": 31, "magnetic_order": "ferromagnetic", "kind_of_order_is_decided_in_this_method": false}, "notes_on_the_results": {"notes": ["They are fitted to E = −Σ J e·e over pairs of unit vectors, so a positive J favours parallel spins. There are 5 couplings, out to 9.3 Å, which take in those of longer bonds. The fit has no separate term for 3 bonds within that reach, the shortest at 6.55 Å, so their couplings are either missing or taken in by others. They have as many terms as there are energies, so nothing tests the fit. One of the orders lies 0.24 meV per spin below the calculated order.", "All of one atom's couplings add up to: Cr −0.21 meV.", "Cooled in UppASD, the model ends in a spiral with a period of about 10 Å, 0.25 meV per spin below this order. In that state the Cr–Cr pairs at 4.63 Å that are parallel in this order have a mean cosine of +0.26, and the Cr–Cr pairs at 6.55 Å that are parallel in this order have a mean cosine of −0.93.", "In a classical Monte Carlo (UppASD) the cooled state orders at 0.57 K, against 1.1 K in mean field. Since that state isn't the collinear order that was calculated, neither of its temperatures is given as a value.", "The remaining notes are on the crystal's structure and ground state.", "The magnetic order is undecided, since the lowest states are too close to rank with confidence.", "The gap depends on the order: in r²SCAN+U and on the same k-points, another state, with opposed spins and no net moment, has a gap that is 0.13 eV wider."]}, "run_times": {"this_property": ["r²SCAN+U single point, 10 runs (24 atoms, spin-polarised): from 22 s to 29 s (both of those: 32 k-points) on 4 vCPUs (Intel Xeon), summing to 4.0 min.", "UppASD, classical Heisenberg Monte Carlo temperature scan with the model's ground state (1 spin and 10 couplings per cell, supercells of some thousands of spins): 21 s on 16 vCPUs (AMD EPYC).", "Together these used 22 vCPU-minutes."]}}